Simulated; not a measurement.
{"property": "formation energy and charge levels of a defect in a 2D semiconductor or insulator", "host": "monolayer MoS₂ (2H)", "formula": "MoS2", "defect": "a vacancy on a site of Mo beside an adatom of H", "symbol": "v_Mo–H_ad", "series": ["Atoms on a site of Mo, beside an adatom of H, in monolayer MoS₂, with what is put in changing", "Monolayers with a vacancy on the site of a cation beside H as an adatom, with the host changing"], "method": "Plane-wave PAW DFT in our DFT code, on a free-standing monolayer that repeats only in its plane, with no symmetry and no vibrations. r²SCAN+rVV10 made 126 rough relaxations in a cell of 48 sites at one k-point, from different sites, remade bonds, random moves and net spins, and from the lowest neutral shapes among 120 relaxations in the learned potential PET-MAD and in another. r²SCAN+rVV10 relaxed the lowest few at each charge in the main cell of 108 sites at Γ, and HSE06, which has no dispersion here, relaxed the lowest few of those, and each charge's shape at the next. r²SCAN+rVV10 also tried HSE06's lowest. rev-vdW-DF2 relaxed only r²SCAN+rVV10's lowest, or failing that HSE06's. Each of these three functionals has its own lattice, which is held. Forces were brought under 0.025 eV/Å. The charges from −2 to +2 were tried. The screened hybrid is a single point on HSE06's structure. It is r²SCAN with a share of exact exchange that follows the sheet's calculated screening, from 6% at short range to 100% at long range. Spin–orbit coupling is only in the values that name it, which are single points with any moment along the normal. Each listed charge's lowest state in the main cell was tested by our DFT code's search for lower electronic states. A charged cell is corrected to a lone defect by our own form of the dielectric-slab correction (after Komsa and others, Phys. Rev. X 4, 031044), with r²SCAN+rVV10's static polarisabilities and the far atoms' potentials.", "lab_check_and_known_error": "This kind missed its lab check for levels, sites and ionisation energies, and passed it for the type of doping. The levels were measured by tunnelling in Mo and W dichalcogenides on substrates, while these sheets are free, and are themselves uncertain by 0.1 to 0.35 eV. With spin–orbit shifts added, HSE06's one-electron levels missed 21 measured depths by 0.30 eV on average (14% of the gap, against a mark of 10%), mostly by being shallower, and ordered 87% of clearly different pairs rightly. Its charge transition levels missed 12 by 0.29 eV (15%), the screened hybrid's by 0.27 (14%), and both ordered only 55% rightly. HSE06 had the measured type of doping in 24 of 26 cases, and the site, shape or spin in 10 of 14, some of them measured on thicker crystals, and two hosts' ionisation energies missed by 3% on average. Before doubtful measurements were set aside those were 25 of 29, 10 of 15 and, for three hosts, 6%. No formation energy was checked against a measurement. In r²SCAN+rVV10, and mostly in Mo and W dichalcogenides, a cell about twice as large moved formation energies and levels by 0.02 eV on average (under 1% of the mean energy or gap), though a shallow carrier's can move by 0.2. In that functional VASP repeated 49 formation energies to 0.02 eV on average (0.7% of their mean size), and 99 levels to under 0.01 eV (0.3% of the gap). In 59 cases from across this kind, a search with three times the starts found an HSE06 state that was over 0.1 eV lower (4% of a typical gap) at 10 of 195 charges, by up to 0.85 eV, though at none in a Mo or W dichalcogenide.", "definitions": "A defect counts as named while its guests stay near their sites and no other atom leaves its own by most of a bond. Other defects of the same atoms, such as swaps, weren't searched in full. Charge transition levels are thermodynamic, between the lowest shapes and spins found at each charge, and include the weakly screened energy of charging a sheet in vacuum. Of the band gaps, only the screened hybrid's and G₀W₀'s have that energy too, so a level just beyond another method's edge (a negative depth) can be inside a free sheet's gap. The screened hybrid's depths can be a few tenths of an eV too large, as its gap is mostly wider than G₀W₀'s and lacks spin–orbit coupling. A substrate or a dielectric would narrow the gap, and make donors and acceptors shallower. A carrier spreads over the cell if its mean weight on the outer half of the atoms is over 60% of that on all. A charge that is only such a carrier isn't counted, and a method that doesn't hold a charge has no value for its levels. A defect that is positive at mid-gap acts as a donor, and one that is negative as an acceptor, while a neutral one may still be a deep trap. There two charges are given where a level lies within 0.1 eV, and a neutral defect's spread carrier counts as given up. The screening length is 2π times the in-plane polarisability. One-electron levels are Kohn–Sham eigenvalues above that method's valence band, aligned by the far atoms with no charge correction. They're among the ten bands on either side of the last filled one, less those that spread over the cell. Without spin or spin–orbit coupling each holds two electrons. HSE06's solid reservoirs have r²SCAN+rVV10's cells, which are scaled to its own minimum unless they hold layers, chains or molecules. In a limit that is rich in one of the host's elements, the monolayer sets the other's, and no further compound is considered. A method in which the monolayer is unstable against its elements has no such limits. Heights count from the bent sheet, and nearest atoms are in Å from the defect's middle, with z along the normal. Moments are Hirshfeld's. A small v is a vacancy.", "notes": ["v_Mo–H_ad(0) is counted, in r²SCAN+rVV10 and the runs that start from it, with another shape. There: One H lies 1.14 Å beyond the sheet's outer plane of atoms, leaning from its nearest atom, with 1 S at 1.35 Å. A site of Mo is empty, and around it S–S is 2.95, 3.12 (×2), 3.14, 3.16, 3.29 (×2), 3.33 and 3.41 Å, against 3.11 and 3.17 Å in the perfect sheet.", "v_Mo–H_ad(-1) is counted, in r²SCAN+rVV10 and the runs that start from it, with another shape. There: One H lies 1.10 Å beyond the sheet's outer plane of atoms, leaning from its nearest atom, with 1 S at 1.36 Å. A site of Mo is empty, and around it S–S is 2.94, 3.12 (×2), 3.14 (×2), 3.27 (×2) and 3.40 (×2) Å, against 3.11 and 3.17 Å in the perfect sheet.", "v_Mo–H_ad(-2) is counted, in r²SCAN+rVV10 and the runs that start from it, with another shape. There: One H lies 1.08 Å beyond the sheet's outer plane of atoms, leaning from its nearest atom, with 1 S at 1.36 Å. A site of Mo is empty, and around it S–S is 2.93, 3.10 (×2), 3.15 (×2), 3.26 (×2), 3.37 and 3.42 Å, against 3.11 and 3.17 Å in the perfect sheet.", "In HSE06 the level to the charge +2 lies well inside the valence band, and isn't listed."], "host_values": {"lattice_constants_Å": {"HSE06": [3.15], "r²SCAN+rVV10": [3.172], "rev-vdW-DF2": [3.17]}, "bonds_in_HSE06_Å": {"Mo–S": [2.39]}, "band_gap_eV": {"HSE06": 2.22, "screened hybrid": 2.75, "r²SCAN+rVV10": 1.77, "rev-vdW-DF2": 1.73, "r²SCAN+rVV10 with spin–orbit coupling": 1.73, "G₀W₀ from r²SCAN, on HSE06's structure": 2.49}, "valence_band_from_the_vacuum_eV": {"HSE06": -6.38, "screened hybrid": -6.66, "r²SCAN+rVV10": -6.16, "rev-vdW-DF2": -6.16, "r²SCAN+rVV10 with spin–orbit coupling": -6.12}, "static_screening_length_in_r²SCAN+rVV10_Å": 42.2, "formation_energy_eV_per_formula_unit": {"HSE06": -2.92, "r²SCAN+rVV10": -2.78, "rev-vdW-DF2": -2.68}}, "formation_energy_when_neutral_eV": {"caution": "Some of these results are doubtful; see the notes after them.", "from H₂ gas and bcc Mo": {"HSE06": 7.31, "r²SCAN+rVV10": 6.8, "rev-vdW-DF2": 6.55}, "on the two limits": "They are lower bounds, since a guest's own compounds with the host's elements may form first, which can raise them by several eV.", "Mo-rich, with H from H₂ gas": {"HSE06": 7.31, "r²SCAN+rVV10": 6.8, "rev-vdW-DF2": 6.55}, "S-rich, with H from H₂ gas": {"HSE06": 4.39, "r²SCAN+rVV10": 4.02, "rev-vdW-DF2": 3.88}, "notes_on_the_results": {"caution": ["At the charge 0, r²SCAN+rVV10 has another shape or spin than HSE06, and rev-vdW-DF2 starts from that."]}}, "energy_to_part_it_into_its_two_neutral_defects_eV": {"HSE06": 2.32, "r²SCAN+rVV10": 2.28, "rev-vdW-DF2": 2.19}, "charge_with_the_Fermi_level_at_mid_gap": {"HSE06": "0", "screened hybrid": "0", "r²SCAN+rVV10": "0", "rev-vdW-DF2": "0"}, "charges_stable_within_the_gap": {"HSE06": [1, 0, -1], "screened hybrid": [1, 0, -1, -2]}, "charge_transition_levels": [{"transition": "(+1/0)", "caution": "Some of these results are doubtful; see the notes after them.", "from_the_vacuum_eV": {"HSE06": -6.16, "screened hybrid": -5.94, "r²SCAN+rVV10": -6.03, "rev-vdW-DF2": -6.0, "r²SCAN+rVV10 with spin–orbit coupling": -6.03}, "above_the_valence_band_eV": {"HSE06": 0.22, "screened hybrid": 0.72, "r²SCAN+rVV10": 0.13, "rev-vdW-DF2": 0.16, "r²SCAN+rVV10 with spin–orbit coupling": 0.09}, "below_the_conduction_band_eV": {"HSE06": 2.0, "screened hybrid": 2.04, "r²SCAN+rVV10": 1.64, "rev-vdW-DF2": 1.57, "r²SCAN+rVV10 with spin–orbit coupling": 1.64}, "notes_on_the_results": {"caution": ["At the charge 0, r²SCAN+rVV10 has another shape or spin than HSE06, and rev-vdW-DF2 starts from that."]}}, {"transition": "(0/-1)", "from_the_vacuum_eV": {"HSE06": -5.07, "screened hybrid": -5.06, "r²SCAN+rVV10": -5.08, "rev-vdW-DF2": -5.1, "r²SCAN+rVV10 with spin–orbit coupling": -5.08}, "above_the_valence_band_eV": {"HSE06": 1.3, "screened hybrid": 1.6, "r²SCAN+rVV10": 1.08, "rev-vdW-DF2": 1.06, "r²SCAN+rVV10 with spin–orbit coupling": 1.05}, "below_the_conduction_band_eV": {"HSE06": 0.92, "screened hybrid": 1.16, "r²SCAN+rVV10": 0.68, "rev-vdW-DF2": 0.67, "r²SCAN+rVV10 with spin–orbit coupling": 0.68}, "notes_on_the_results": {"caution": ["At the charge 0, r²SCAN+rVV10 has another shape or spin than HSE06, and rev-vdW-DF2 starts from that. At the charge -1, r²SCAN+rVV10 has another shape or spin than HSE06, and rev-vdW-DF2 starts from that."]}}, {"transition": "(-1/-2)", "from_the_vacuum_eV": {"HSE06": -4.07, "screened hybrid": -4.07, "r²SCAN+rVV10": -4.13, "rev-vdW-DF2": -4.14, "r²SCAN+rVV10 with spin–orbit coupling": -4.13}, "above_the_valence_band_eV": {"HSE06": 2.31, "screened hybrid": 2.59, "r²SCAN+rVV10": 2.03, "rev-vdW-DF2": 2.02, "r²SCAN+rVV10 with spin–orbit coupling": 2.0}, "below_the_conduction_band_eV": {"HSE06": -0.09, "screened hybrid": 0.16, "r²SCAN+rVV10": -0.26, "rev-vdW-DF2": -0.29, "r²SCAN+rVV10 with spin–orbit coupling": -0.27}, "notes_on_the_results": {"caution": ["At the charge -1, r²SCAN+rVV10 has another shape or spin than HSE06, and rev-vdW-DF2 starts from that. At the charge -2, r²SCAN+rVV10 has another shape or spin than HSE06, and rev-vdW-DF2 starts from that."]}}], "agreement_of_the_methods": "HSE06, r²SCAN+rVV10 and rev-vdW-DF2 agree on the sign of the formation energy from the elements, and span 0.76 eV, or 10% of the largest. HSE06, screened hybrid, r²SCAN+rVV10 and rev-vdW-DF2 agree on its charge at mid-gap. From the vacuum, the 4 functionals' (+1/0) levels span 0.22 eV, or 10% of HSE06's gap. From the vacuum, the 4 functionals' (0/-1) levels span 0.04 eV, or 2% of HSE06's gap. From the vacuum, the 4 functionals' (-1/-2) levels span 0.07 eV, or 3% of HSE06's gap.", "states": [{"charge": 1, "method": "HSE06", "net_spin_μB": 0, "structure": "One H lies 1.15 Å beyond the sheet's outer plane of atoms, leaning from its nearest atom, with 1 S at 1.35 Å. A site of Mo is empty, and around it S–S is 2.97, 3.10 (×2), 3.17 (×2), 3.27, 3.29 (×2) and 3.39 Å, against 3.09 and 3.15 Å in the perfect sheet.", "Bader_charges_e": ["H +0.03"], "one_electron_levels_in_the_gap_eV": {"HSE06": ["0.12: filled, 86% on S, 13% on Mo", "0.88: empty, 57% on Mo, 43% on S", "1.01: empty, 55% on Mo, 45% on S", "1.43: empty, 58% on Mo, 42% on S"], "r²SCAN+rVV10 with spin–orbit coupling": ["0.10 (×2): filled", "0.48 (×2): empty", "0.57 (×2): empty", "0.89 (×2): empty"]}, "charge_correction_eV": 0.76, "nearest_atoms": ["H -1.22 -0.71 2.79", "S -0.43 -0.25 1.79", "S -0.21 -0.12 -1.17", "S 1.20 2.58 1.49", "S 2.84 -0.25 1.50", "S 2.91 -0.28 -1.60", "S 1.22 2.66 -1.61", "S -3.57 -0.21 1.64", "S -1.97 -2.99 1.64", "Mo -1.97 0.68 0.13", "Mo -0.39 -2.05 0.13", "Mo 4.39 0.64 -0.09", "Mo 2.75 3.48 -0.09", "Mo -0.32 3.48 0.04", "Mo 2.85 -2.02 0.04", "S -1.92 2.55 1.61", "S 1.25 -2.94 1.61"], "next_states_found": [{"higher_by_eV": {"HSE06": 0.04}, "net_spin_μB": 0, "structure": "One H lies 1.56 Å along the normal and 0.80 Å sideways from a site of Mo, with 1 S at 1.35 Å. From it, that site's other neighbours are 5 S at 2.41 (×2), 2.94 and 4.04 (×2) Å."}, {"higher_by_eV": {"HSE06": 0.11}, "net_spin_μB": 2, "structure": "One H lies 1.15 Å beyond the sheet's outer plane of atoms, leaning from its nearest atom, with 1 S at 1.35 Å. A site of Mo is empty, and around it S–S is 3.00 (×3), 3.02, 3.17 (×2), 3.18 and 3.25 (×2) Å, against 3.09 and 3.15 Å in the perfect sheet."}]}, {"charge": 0, "method": "HSE06", "net_spin_μB": 1, "structure": "One S lies 1.03 Å inwards and 0.58 Å sideways from a site of S, with 1 S at 2.02 Å and 2 Mo at 2.38 Å. One H lies 1.11 Å beyond the sheet's outer plane of atoms, leaning from its nearest atom, with 1 S at 1.35 Å. A site of Mo is empty, and around it S–S is 2.95, 3.01, 3.11, 3.18, 3.28 and 3.42 Å, against 3.09 and 3.15 Å in the perfect sheet. The two sites are 2.39 Å apart.", "largest_moments_μB": ["Mo 0.60", "Mo 0.23", "S 0.10", "Mo -0.10", "Mo 0.08", "S 0.07", "Mo -0.06"], "Bader_charges_e": ["S -0.29", "H +0.01"], "one_electron_levels_in_the_gap_eV": {"HSE06": ["0.09: up, filled, 62% on Mo, 38% on S", "0.34: up, filled, 61% on Mo, 38% on S", "1.26: up, empty, 57% on Mo, 43% on S", "0.06: down, filled, 72% on S, 28% on Mo", "0.32: down, filled, 67% on Mo, 33% on S", "1.27: down, empty, 53% on Mo, 46% on S", "1.39: down, empty, 60% on Mo, 40% on S"], "r²SCAN+rVV10 with spin–orbit coupling": ["0.20: filled", "0.29: filled", "0.41: filled", "0.73 (×2): empty", "0.79: empty", "0.98: empty", "1.18: empty"]}, "nearest_atoms": ["S 1.02 0.14 0.53", "H -2.47 -0.71 2.73", "S -1.71 -0.27 1.70", "S 1.40 -0.12 -1.44", "S -1.61 -0.13 -1.24", "Mo 3.21 0.77 -0.13", "Mo 1.49 -2.11 -0.09", "S -0.06 2.72 1.54", "S -0.02 2.73 -1.57", "S -3.25 -2.97 1.59", "S -4.86 -0.20 1.62", "Mo -3.27 0.68 0.08", "Mo -1.66 -2.08 0.07", "S 3.06 2.55 1.47", "S 4.65 -0.17 1.49", "S 3.07 -2.89 1.50", "S -0.03 -2.93 1.56", "Mo -1.59 3.54 0.05", "Mo 1.51 3.57 -0.07", "S -3.17 2.56 1.58"], "next_states_found": [{"higher_by_eV": {"HSE06": 0.08}, "net_spin_μB": 1, "structure": "One H lies 1.13 Å beyond the sheet's outer plane of atoms, leaning from its nearest atom, with 1 S at 1.35 Å. A site of Mo is empty, and around it S–S is 2.92, 3.11 (×2), 3.14, 3.16, 3.30 (×2), 3.34 and 3.41 Å, against 3.09 and 3.15 Å in the perfect sheet."}, {"higher_by_eV": {"HSE06": 0.12}, "net_spin_μB": 1, "structure": "One H lies 1.52 Å along the normal and 0.75 Å sideways from a site of Mo, with 1 S at 1.36 Å. From it, that site's other neighbours are 5 S at 2.40, 2.42, 2.88, 3.92 and 4.04 Å."}]}, {"charge": -1, "method": "HSE06", "net_spin_μB": 0, "structure": "One H lies 1.08 Å beyond the sheet's outer plane of atoms, leaning from its nearest atom, with 1 S at 1.35 Å. A site of Mo is empty, and around it S–S is 2.03, 2.84, 2.94, 2.99 (×2), 3.01, 3.08, 3.37 and 3.39 Å, against 3.09 and 3.15 Å in the perfect sheet. Of the host's atoms, these have drawn together: S–S from 3.09 to 2.03 Å.", "Bader_charges_e": ["H -0.00"], "one_electron_levels_in_the_gap_eV": {"HSE06": ["0.31: filled, 87% on S, 13% on Mo", "0.36: filled, 67% on Mo, 33% on S", "0.62: filled, 60% on Mo, 40% on S", "1.49: empty, 56% on Mo, 44% on S"], "r²SCAN+rVV10 with spin–orbit coupling": ["0.01 (×2): filled", "0.43 (×2): filled", "0.63 (×2): filled", "0.99 (×2): empty", "1.28 (×2): empty"]}, "charge_correction_eV": 0.69, "nearest_atoms": ["H -1.23 -0.73 2.69", "S -0.44 -0.29 1.68", "S 2.43 0.03 -0.98", "S 2.48 0.01 1.05", "S -0.37 -0.22 -1.30", "S 1.25 2.65 1.48", "S 1.26 2.71 -1.60", "S -1.99 -3.00 1.60", "S -3.57 -0.22 1.59", "Mo -0.38 -2.13 0.09", "Mo -1.99 0.63 0.04", "Mo -0.25 3.53 -0.02", "Mo 2.75 -2.13 0.03", "Mo 4.46 0.83 -0.01", "Mo 2.87 3.53 -0.03", "S 1.22 -3.00 1.62", "S -1.85 2.52 1.52"], "next_states_found": [{"higher_by_eV": {"HSE06": 0.09}, "net_spin_μB": 2, "structure": "One H lies 1.09 Å beyond the sheet's outer plane of atoms, leaning from its nearest atom, with 1 S at 1.35 Å. A site of Mo is empty, and around it S–S is 2.96, 3.10 (×2), 3.15 (×2), 3.23 (×2), 3.35 and 3.40 Å, against 3.09 and 3.15 Å in the perfect sheet."}, {"higher_by_eV": {"HSE06": 0.12}, "net_spin_μB": 0, "structure": "One H lies 1.44 Å along the normal and 0.69 Å sideways from a site of Mo, with 1 S at 1.36 Å. From it, that site's other neighbours are 5 S at 2.39 (×2), 2.88 and 3.87 (×2) Å. Its moments are opposed (a broken-symmetry state), so this isn't a true gap between multiplets."}]}, {"charge": -2, "method": "HSE06", "net_spin_μB": 1, "structure": "One H lies 1.06 Å beyond the sheet's outer plane of atoms, leaning from its nearest atom, with 1 S at 1.35 Å. A site of Mo is empty, and around it S–S is 2.03, 2.87, 2.95, 2.97, 3.00 (×2), 3.07, 3.31 and 3.34 Å, against 3.09 and 3.15 Å in the perfect sheet. Of the host's atoms, these have drawn together: S–S from 3.09 to 2.03 Å.", "largest_moments_μB": ["Mo 0.47", "Mo 0.17", "Mo 0.14", "Mo -0.12", "S 0.09", "S 0.08", "Mo 0.07"], "Bader_charges_e": ["H -0.02"], "one_electron_levels_in_the_gap_eV": {"HSE06": ["0.43: up, filled, 86% on S, 14% on Mo", "0.47: up, filled, 67% on Mo, 33% on S", "0.77: up, filled, 57% on Mo, 43% on S", "0.96: up, filled, 52% on Mo, 48% on S", "0.54 (×2): down, filled, 60% on S, 40% on Mo", "0.94: down, filled, 54% on Mo, 46% on S", "1.90: down, empty, 59% on Mo, 41% on S"], "r²SCAN+rVV10 with spin–orbit coupling": ["0.17 (×2): filled", "0.60 (×2): filled", "0.81: filled", "0.87 (×2): filled", "1.29: empty", "1.38: empty", "1.47: empty"]}, "charge_correction_eV": 2.93, "nearest_atoms": ["H -1.21 -0.72 2.65", "S -0.43 -0.26 1.65", "S 2.45 0.01 0.96", "S 2.47 -0.01 -1.06", "S -0.38 -0.23 -1.35", "S 1.23 2.64 1.52", "S 1.23 2.66 -1.56", "S -2.00 -2.99 1.59", "S -3.59 -0.23 1.59", "Mo -2.02 0.65 0.05", "Mo -0.40 -2.12 0.06", "Mo -0.31 3.51 0.00", "Mo 2.83 3.51 -0.02", "Mo 2.77 -2.14 0.01", "Mo 4.47 0.79 -0.02", "S 1.20 -2.98 1.59", "S -1.88 2.53 1.54"], "next_states_found": [{"higher_by_eV": {"HSE06": 0.04}, "net_spin_μB": 1, "structure": "One H lies 1.07 Å beyond the sheet's outer plane of atoms, leaning from its nearest atom, with 1 S at 1.35 Å. A site of Mo is empty, and around it S–S is 2.91, 3.09 (×2), 3.12 (×2), 3.24 (×2), 3.38 and 3.41 Å, against 3.09 and 3.15 Å in the perfect sheet."}, {"higher_by_eV": {"HSE06": 0.09}, "net_spin_μB": 1, "structure": "One H lies 1.41 Å along the normal and 0.66 Å sideways from a site of Mo, with 1 S at 1.36 Å. From it, that site's other neighbours are 5 S at 2.37 (×2), 2.88 and 3.81 (×2) Å."}]}], "lowest_neutral_shapes_of_the_search": [{"method": "r²SCAN+rVV10, roughly, in the small cell", "above_the_lowest_eV": 0.0, "net_spin_μB": 1, "structure": "One H lies 1.51 Å along the normal and 0.76 Å sideways from a site of Mo, with 1 S at 1.36 Å. From it, that site's other neighbours are 5 S at 2.33, 2.43, 2.91, 3.88 and 4.02 Å."}, {"method": "r²SCAN+rVV10, roughly, in the small cell", "above_the_lowest_eV": 0.04, "net_spin_μB": 1, "structure": "One H lies 1.12 Å beyond the sheet's outer plane of atoms, leaning from its nearest atom, with 1 S at 1.35 Å. A site of Mo is empty, and around it S–S is 2.99, 3.11 (×2), 3.17 (×2), 3.20, 3.26 (×2) and 3.35 Å, against 3.11 and 3.17 Å in the perfect sheet."}, {"method": "r²SCAN+rVV10, roughly, in the small cell", "above_the_lowest_eV": 0.09, "net_spin_μB": 1, "structure": "One S lies 0.43 Å along the normal and 1.19 Å sideways from a site of Mo, with 1 S at 2.03 Å and 2 Mo at 2.38 Å. From it, that site's other neighbours are 4 S at 2.95, 3.01, 3.12 and 3.39 Å. One H lies 1.13 Å beyond the sheet's outer plane of atoms, leaning from its nearest atom, with 1 S at 1.35 Å. A site of S is empty, and around it Mo–Mo is 3.35 Å, against 3.17 Å in the perfect sheet. The two sites are 2.41 Å apart."}, {"method": "r²SCAN+rVV10, roughly, in the small cell", "above_the_lowest_eV": 0.35, "net_spin_μB": 3, "structure": "One H lies 1.13 Å beyond the sheet's outer plane of atoms, leaning from its nearest atom, with 1 S at 1.35 Å. A site of Mo is empty, and around it S–S is 2.07, 2.96, 2.99, 3.01, 3.05, 3.07, 3.11, 3.25 and 3.33 Å, against 3.11 and 3.17 Å in the perfect sheet. Of the host's atoms, these have drawn together: S–S from 3.11 to 2.07 Å."}], "run_times": ["r²SCAN+rVV10 single point in our DFT code (48 atoms): 16 s on 4 vCPUs (AMD EPYC).", "r²SCAN+rVV10 rough relaxations of the search, up to eight in turn, in our DFT code, 21 runs (48 atoms): 72 to 2,585 s each on 4 vCPUs (AMD EPYC, Intel Xeon).", "relaxations with a learned potential, and not DFT (48 atoms): 10 s on one shared H100.", "relaxations with the learned potential PET-MAD, and not DFT (48 atoms): 166 s on 16 vCPUs (AMD EPYC).", "r²SCAN+rVV10 single point in our DFT code, 7 runs (108 atoms): 28 to 128 s each on 16 vCPUs (AMD EPYC, Intel Xeon).", "r²SCAN+rVV10 relaxation in our DFT code, 22 runs (108 atoms): 74 to 509 s each on 16 vCPUs (AMD EPYC, Intel Xeon).", "HSE06 single point in our DFT code (108 atoms): 13 s on one H200.", "HSE06 relaxation in our DFT code, 22 runs (108 atoms): 13 to 53 s each on one H200.", "HSE06 relaxation in our DFT code (108 atoms): 26 s on one H100.", "HSE06 search for a lower electronic state in our DFT code, 5 runs (108 atoms): 44 to 70 s each on one H100.", "r²SCAN+rVV10 search for a lower electronic state in our DFT code, 9 runs (108 atoms): 174 to 1,466 s each on 16 vCPUs (AMD EPYC, Intel Xeon).", "screened hybrid single point in our DFT code (108 atoms): 24 s on one H200.", "screened hybrid single point with a search for a lower electronic state in our DFT code (108 atoms): 2,368 s on 32 vCPUs (Intel Xeon).", "rev-vdW-DF2 single point in our DFT code (108 atoms): 30 s on 16 vCPUs (AMD EPYC).", "rev-vdW-DF2 relaxation with a search for a lower electronic state in our DFT code, 5 runs (108 atoms): 146 to 332 s each on 16 vCPUs (AMD EPYC, Intel Xeon).", "r²SCAN+rVV10 spin–orbit single point in our DFT code (108 atoms): 11 s on one H200.", "r²SCAN+rVV10 spin–orbit single point with a search for a lower electronic state in our DFT code (108 atoms): 988 s on 32 vCPUs (Intel Xeon).", "HSE06 search for a lower electronic state in our DFT code, 4 runs (108 atoms): 44 to 147 s each on one H200.", "screened hybrid single point with a search for a lower electronic state in our DFT code, 4 runs (108 atoms): 48 to 120 s each on one H200.", "r²SCAN+rVV10 spin–orbit single point with a search for a lower electronic state in our DFT code, 3 runs (108 atoms): 28 to 36 s each on one H200.", "r²SCAN+rVV10 spin–orbit single point with a search for a lower electronic state in our DFT code (108 atoms): 36 s on one H100."]}